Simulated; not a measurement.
{"formula": "Gd3InO6", "space_group": "R-3", "property": "thermal expansion", "method": {"name": "the quasi-harmonic approximation to first order (Grüneisen's relation), by finite displacements in r²SCAN", "program": "The DFT code for the forces and stresses, with our own scripts for the phonons and their sums", "known_error": "In our test of r²SCAN on 31 insulators without moments, mostly simple and all bonded in three dimensions, the mean coefficient near 300 K was typically 9% from the measured one, and nine in ten were within 20%, while the seven whose axes were compared, all uniaxial, were typically 1 × 10⁻⁶/K off along an axis and 4 at worst, which a crystal that expands more may exceed."}, "notes": ["The phonons are frozen waves at one special wavevector, in a supercell of 40 atoms, with the crystal pulled and pushed by up to 0.8%.", "The modes and the stiffness are kept as at 0 K, so above 300 K a real crystal's coefficient usually rises further than these do.", "The full quasi-harmonic approximation, which lets the crystal soften as it swells and here, as a simplification, takes each frequency as a straight line in the strain, tends to overshoot in insulators.", "The middle third of the modes may mix unlike ones, so its mean frequency may be that of none of them.", "The listed modes are at the volume of 0 K, and their Grüneisen parameters are for pressure from all sides. A single mode's is less sure than a group's, above all at a low frequency.", "Left out are defects, melting and other changes of phase, and any anharmonicity beyond the modes' shift with strain.", "The spins are held in their order of 0 K at every temperature, so the change of volume as that order is lost, as in Invar, is left out too, as is their heat capacity.", "Heat's excitation of an ion's low-lying d or f levels isn't calculated, so where such levels are unequally filled the axes can be far off.", "A mean coefficient is over the directions, and at one temperature unless a range is named. The bulk moduli are Reuss's bound. Those at 0 and 300 K are the static lattice's at those temperatures' volumes, so they have only the softening that comes from swelling. The modes are grouped by frequency, and their Grüneisen parameters are weighted by heat capacity. Those, the thermal pressures and any compliances are at the volume of 0 K with zero-point motion, and the mean coefficient is the thermal pressure over three times the modulus there.", "Wavevectors q are in the reciprocal axes of the conventional cell.", "The remaining notes are on the crystal's structure and ground state.", "The gap in r²SCAN is typically 20 to 30% too narrow, by our tests.", "r²SCAN can choose the wrong magnetic order, or give one to a crystal that really has none."], "caution": "The crystal's structure or ground state is in some doubt; see the notes after the results.", "structure": {"cell": {"a": 9.666, "c": 11.167}, "sites": [["Gd", "18f", 0.0404, 0.2665, 0.2062], ["In", "3a", 0, 0, 0], ["In", "3b", 0, 0, 0.5], ["O", "18f", 0.0281, 0.1864, 0.8771], ["O", "18f", 0.0276, 0.2117, 0.4033]], "relaxed_in": "r²SCAN", "starting_structure": "a calculated one from the Materials Project"}, "values": {"mean_linear_expansion_at_300_K_1e-6_per_K": 6.4, "expansion_by_axis_at_300_K_1e-6_per_K": {"a": 7.1, "b": 7.1, "c": 5.0}, "thermal_pressure_by_axis_at_300_K_MPa_per_K": {"a": 2.9, "b": 2.9, "c": 2.5}, "compliances_at_0_K_per_TPa": {"S11 + S12": 5.4, "S13": -3.42, "S33": 9.87}, "mean_linear_expansion_by_temperature_1e-6_per_K": {"100 K": 2.3, "200 K": 5.1, "300 K": 6.4, "400 K": 7.0, "500 K": 7.4, "700 K": 7.7, "1000 K": 7.8, "1300 K": 7.9}, "mean_linear_expansion_from_300_to_1000_K_1e-6_per_K": 7.5, "fully_quasi_harmonic_expansion_at_300_K_1e-6_per_K": 6.6, "mean_gruneisen_parameter_at_300_K": 1.22, "mean_frequency_by_third_of_the_modes_cm-1": {"lowest": 121, "middle": 286, "highest": 469}, "gruneisen_parameter_by_third_of_the_modes": {"lowest": 0.8, "middle": 1.5, "highest": 1.6}, "part_of_mean_expansion_by_third_of_the_modes_1e-6_per_K": {"lowest": 1.6, "middle": 2.6, "highest": 2.2}, "thermal_pressure_at_300_K_MPa_per_K": 2.8, "zero_point_swelling_percent_of_volume": 0.57, "volume_at_300_K_Å3_per_atom": 15.19, "density_at_300_K_g_per_cm3": 7.46, "static_bulk_modulus_GPa": 146, "bulk_modulus_at_0_K_GPa": 144, "bulk_modulus_at_300_K_GPa": 142, "heat_capacity_at_constant_pressure_at_300_K_J_per_K_mol_atoms": 20.9, "specific_heat_at_300_K_J_per_g_K": 0.306, "calculated_wavevectors": [{"at": "q = (1/2, 0, 1/2)", "modes_as_cm-1_and_gruneisen_parameter": [[56, -0.7], [60, -0.7], [64, -0.1], [73, 0.5], [99, 0.5], [102, 0.4], [104, 0.5], [111, 0.8], [117, 0.7], [124, 0.8], [124, 1.4], [125, 1.6], [130, 0.8], [130, 0.9], [142, 1.2], [144, 1.1], [161, 1.6], [171, 1.32], [189, 1.45], [189, 1.44], [203, 1.67], [209, 1.27], [212, 1.47], [214, 1.04], [238, 1.23], [256, 1.38], [257, 0.94], [284, 1.89], [286, 1.38], [295, 2.02], [298, 1.65], [299, 1.15], [315, 1.48], [317, 1.36], [317, 2.04], [331, 1.66], [339, 1.11], [344, 1.28], [352, 1.64], [355, 1.58], [361, 1.53], [366, 1.65], [374, 1.7], [378, 1.93], [398, 1.78], [399, 1.7], [420, 1.34], [422, 1.43], [440, 1.74], [450, 1.7], [467, 1.77], [468, 1.63], [519, 1.41], [522, 1.37], [544, 1.31], [549, 1.38], [554, 1.32], [558, 1.39], [585, 1.38], [599, 1.36]]}]}, "ground_state": {"method": "r²SCAN", "program": "dft", "energy_above_hull_meV_per_atom": 8, "magnetic_order": "antiferromagnetic"}, "notes_on_the_results": {"notes": ["As a check, another set that samples the zone more coarsely (one special wavevector, in a supercell of 40 atoms) gives a mean coefficient of 6.4 × 10⁻⁶/K and a mean Grüneisen parameter of 1.21, both at 300 K. Along an axis the two sets' coefficients differ by up to 0.2 × 10⁻⁶/K. Both sets were chosen by the learned potential PET-OMat, which gives 7.8 × 10⁻⁶/K for the mean coefficient at 300 K, on a structure that the potential relaxed and DFT didn't.", "In the coarser set of wavevectors, the Grüneisen parameters of the groups of modes differ by up to 0.08, and their mean frequencies by up to 3%.", "Modes with a negative Grüneisen parameter cancel 2% of what the rest adds to the mean coefficient. In the coarser set that share is 3%.", "In DFT the crystal has no imaginary mode at the wavevectors that were calculated for these numbers, near the volume that zero-point motion gives it. It is stable throughout the zone in the learned potential PET-OMat, on a structure that the potential relaxed and DFT didn't.", "A separate calculation of its harmonic spectrum, by frozen waves, found no imaginary mode at its own wavevectors.", "The remaining notes are on the crystal's structure and ground state.", "Learned potentials relaxed some other structures of this formula and put them higher, and DFT didn't calculate them, so one may still be lower."]}, "run_times": {"this_property": ["The learned potential PET-OMat, relaxation, and quasi-harmonic phonons in supercells (20-atom unit cell): 2.3 min on 4 vCPUs (AMD EPYC).", "r²SCAN single point, 188 runs (spin-polarised): from 14 s (20 atoms, 81 k-points) to 79 s (40 atoms, 3×3×3 k-mesh) on 16 vCPUs, summing to 2.2 h.", "Together these used 35 vCPU-hours."]}}